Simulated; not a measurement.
{"molecule": "La(SiH3)Cl2", "what": "How dichloro(silyl)lanthanum ionises, takes up an electron and breaks into ions, in the gas", "formula": "H3Cl2LaSi", "ligands": {"SiH3": "silyl"}, "about": "Each species is calculated as one molecule in vacuum, in its lowest form found. Molecules are chosen to fill series, and some have never been made.", "series": ["The ions of M(SiH3)Cl2, in the gas", "The ions of LaCl2X, in the gas", "The ions of La(SiH3)₃₋ₙClₙ, in the gas", "Ions by the loss of SiH3 from M(SiH3)Cl2, in the gas", "Ions by the loss of X from LaCl2X, in the gas", "Ions by the loss of Cl from M(SiH3)Cl2, in the gas", "Ions by the loss of Cl from LaCl2X, in the gas"], "method": {"program": "PySCF 2.15.1, with density fitting. Our own code converges most of its orbitals, by direct minimisation, moves the atoms, and does some of its sums in a faster order.", "structures": "Relaxed in ωB97X-D3(BJ) and def2-TZVP (def2-SVP on C and H past 12 atoms), with core potentials beyond Kr, and with diffuse s and p functions for an anion. Differences of its forces gave the harmonic vibrations. Hirshfeld's charges and spins rest on spherical, spin-restricted Hartree–Fock atoms in their ground configurations, with fractional fillings.", "search": "A neutral's shapes, conformers and spins were searched with the learned potential OrbMol-v2, and then with DFT. Each ion was relaxed in its likely spins, first in def2-SVP, from the neutral's structure, from forms that the potential proposed and, with up to 8 atoms, from stretched and bent ones. It's the lowest form that any start reached, even if its bonds changed. Other isomers weren't searched for, and may lie lower.", "energies": "Differences of single points on those structures, with all electrons and scalar relativity (X2C), in x2c-TZVPPall with diffuse s, p and d functions (on H, x2c-TZVPall with a diffuse s). Each electronic state is the lowest found in ωB97X-D3(BJ), and the other methods start from it. Open shells are unrestricted, and so is a singlet where that was found to lower it. The main method is ωB97M-V, whose VV10 term is added after convergence, and B2GP-PLYP is a double hybrid. Each species has the spin that is lowest in ωB97M-V, unless all three other functionals put another lower. PBE0, and r²SCAN more so, tend to spread a hole or an extra electron too widely, which makes such ions too stable. An anion counts only if it holds its electron, in ωB97M-V and at its own structure, since the energy of one that doesn't depends on the basis.", "CCSD(T)": "On BHandHLYP's determinant of the same state, in x2c-QZVPPall with diffuse s to f functions (on H, x2c-TZVPPall with diffuse s and p). The empty orbitals are cut to the natural ones with fillings over about 10⁻⁴, and MP2 adds the rest. The valence is correlated, with the outer core of groups 1 to 12 and the filled d shell of groups 13 and 14. It isn't extrapolated to a complete basis.", "shared_terms": "Every method's value includes the same spin–orbit shift, from two-component X2C with Boettger's screening, in a split-valence basis, with 30% exact and 70% non-collinear Slater exchange, whose spin part is scaled where a transition metal's spin would otherwise change. In tests that scaling itself lowered a state by up to 0.14 eV (2% of an ionisation energy), and which states had it isn't recorded. The shift can also miss much of a degenerate level's lowering, which matters most in small radicals of heavy metals. Adiabatic values and thresholds are for 0 K, with the same unscaled zero-point energies. Vertical ones have none. An affinity is positive where the anion lies below the neutral.", "neutrals_whose_search_was_refined_in_PBE0-D3(BJ)_in_dft": ["La(SiH3)Cl2", "LaCl2", "SiH3"]}, "checks_against_measurements": ["On 24 measured vertical ionisation energies of transition metals' compounds (d⁰ and d¹⁰ halides and oxides, metallocenes and two carbonyls), ωB97M-V is off by a mean of 0.22 eV (2.3%), which passes the limit of 5% that was set beforehand, as do its trends. It had no case like this one, so this counts as unchecked.", "On 23 measured adiabatic ionisation energies of transition metals' compounds (small oxides, carbonyls, Cp compounds and three monofluorides), ωB97M-V is off by a mean of 0.22 eV (2.9%), which passes the limit of 5% that was set beforehand, as do its trends. It had no case like this one, so this counts as unchecked.", "On 36 measured adiabatic electron affinities of transition metals' compounds (mostly oxides and carbonyls, with only two halides), ωB97M-V is off by a mean of 0.20 eV (9.8%), which passes the limit of 12% that was set beforehand, as do its trends. It had no case like this one, so this counts as unchecked.", "On 14 measured vertical detachment energies (two thirds of them of metal halides' closed-shell anions), ωB97M-V is off by a mean of 0.13 eV (2.7%), but that is too few to judge. It gave no value for 1 more. Its mean signed error is -2.0%, and its largest is 0.22 eV. Its differences between related molecules are 17% off, and 5 of the 5 that are clearly not zero have the right sign. The other methods' mean errors are PBE0-D3(BJ) 11.1% on 14, r²SCAN-D4 15.0% on 14, B2GP-PLYP-D3(BJ) 5.4% on 14, CCSD(T) 1.2% on 14.", "On 16 measured thresholds of dissociative ionisation (of halomethanes, three hydrides and three carbonyls), ωB97M-V is off by a mean of 0.25 eV (2.1%), which passes the limit of 3% that was set beforehand, as do its trends. It had no case like this one, so this counts as unchecked.", "Vertical affinities and the other thresholds have no check of their own."], "check_of_the_search": "120 of these molecules, of up to 25 atoms, were drawn at random and calculated again from other starts, with twice the search. Of 63 main-group ones, 59 kept their ionisation energies and adiabatic affinity within 0.05 eV (about 0.5% of an ionisation energy), and in 1 a value changed by over 0.2 eV or only one search found the ion. Of 57 with a transition metal, 54 kept their ionisation energies and adiabatic affinity within 0.05 eV (about 0.5% of an ionisation energy), and in none a value changed by over 0.2 eV or only one search found the ion.", "check_in_a_second_code": "Psi4 1.11 repeated ωB97M-V's single points for 56 small molecules drawn at random, from its own first guess and with no search for the electronic state. Of 99 adiabatic ionisation energies and affinities, 88 agree within 0.02 eV (about 0.2% of an ionisation energy, or 1% of an affinity), and 9 differ by over 0.1 eV. In 8 of those Psi4's total energies are the higher, as they would be if it stopped in a higher state. The median difference is 0.3 meV. ", "doubts": ["Some of these results are doubtful; see the notes after them."], "ionisation": {"vertical_ionisation_energy": {"eV": {"ωB97M-V": 8.53, "PBE0-D3(BJ)": 8.37, "r²SCAN-D4": 8.24, "B2GP-PLYP-D3(BJ)": 8.39, "CCSD(T)": 8.48}, "agreement": "They agree on its sign, and span 0.29 eV (3% of ωB97M-V's).", "of_which_eV": {"spin–orbit": 0.0}}, "adiabatic_ionisation_energy": {"eV": {"ωB97M-V": 7.71, "PBE0-D3(BJ)": 7.53, "r²SCAN-D4": 7.44, "B2GP-PLYP-D3(BJ)": 7.52, "CCSD(T)": 7.64}, "agreement": "They agree on its sign, and span 0.27 eV (4% of ωB97M-V's).", "of_which_eV": {"zero-point": 0.0, "spin–orbit": -0.01}}, "the_ion's_relaxation_from_the_neutral's_structure_in_ωB97M-V_eV": -0.81, "the_orbital_that_is_emptied_in_ωB97M-V": {"percent_on": {"Si 3p": 59, "La 5d": 13, "H 1s": 9, "La 6s": 6, "Si 3s": 5, "beyond the free atoms' filled and partly filled shells": 5}, "rms_radius_Å": 1.8, "without_that_electron_it_is_a": "doublet"}}, "attachment": {"vertical_electron_affinity": {"eV": {"ωB97M-V": 1.33, "PBE0-D3(BJ)": 1.44, "r²SCAN-D4": 1.45, "B2GP-PLYP-D3(BJ)": 1.42, "CCSD(T)": 1.47}, "agreement": "They agree on its sign, and span 0.14 eV (11% of ωB97M-V's).", "of_which_eV": {"spin–orbit": 0.0}}, "adiabatic_electron_affinity": {"eV": {"ωB97M-V": 1.51, "PBE0-D3(BJ)": 1.58, "r²SCAN-D4": 1.62, "B2GP-PLYP-D3(BJ)": 1.57, "CCSD(T)": 1.63}, "agreement": "They agree on its sign, and span 0.12 eV (8% of ωB97M-V's).", "of_which_eV": {"zero-point": 0.03, "spin–orbit": 0.0}}, "anion's_vertical_detachment_energy": {"eV": {"ωB97M-V": 1.6, "PBE0-D3(BJ)": 1.7, "r²SCAN-D4": 1.71, "B2GP-PLYP-D3(BJ)": 1.67, "CCSD(T)": 1.71}, "agreement": "They agree on its sign, and span 0.11 eV (7% of ωB97M-V's).", "of_which_eV": {"spin–orbit": 0.0}}, "the_ion's_relaxation_from_the_neutral's_structure_in_ωB97M-V_eV": -0.15, "the_extra_electron's_orbital_in_the_relaxed_anion_in_ωB97M-V": {"percent_on": {"La 5d": 54, "La 6s": 36, "beyond the free atoms' filled and partly filled shells": 10}, "rms_radius_Å": 2.3, "without_that_electron_it_is_a": "singlet"}}, "breaking": {"a_threshold_is": "The least energy that an electron has to bring, for two parts at rest in their lowest forms. An ion can appear later than that, since no barrier or rate of breaking is calculated, and attachment happens only at the molecule's resonances, which aren't calculated either. A negative threshold means that the step gives out energy. To break a bond into neutrals or an ion pair, an electron usually has to excite the molecule first, which can take several eV more than the energy given. Only the breaks that are listed were calculated, and another, such as one within a ligand or the loss of H2 or HX, may need less.", "breaks": [{"parts": [{"species": "LaCl2", "name": "lanthanum dichloride", "spins": {"LaCl2": "doublet", "LaCl2⁺": "singlet", "LaCl2⁻": "singlet"}, "in_ωB97M-V_eV": {"adiabatic ionisation energy": 5.86, "adiabatic electron affinity": 1.28}}, {"species": "SiH3", "name": "silyl radical", "spins": {"SiH3": "doublet", "SiH3⁺": "singlet", "SiH3⁻": "singlet"}, "in_ωB97M-V_eV": {"adiabatic ionisation energy": 7.97, "adiabatic electron affinity": 1.45}}], "thresholds": [{"bond dissociation energy at 0 K": "La(SiH3)Cl2 → LaCl2 + SiH3", "eV": {"ωB97M-V": 2.45, "PBE0-D3(BJ)": 2.32, "r²SCAN-D4": 2.19, "B2GP-PLYP-D3(BJ)": 2.31, "CCSD(T)": 2.36}, "agreement": "They agree on its sign, and span 0.26 eV (11% of ωB97M-V's).", "of_which_eV": {"zero-point": -0.05, "spin–orbit": -0.01}}, {"dissociative ionisation": "e⁻ + La(SiH3)Cl2 → LaCl2⁺ + SiH3 + 2 e⁻", "eV": {"ωB97M-V": 8.31, "PBE0-D3(BJ)": 8.26, "r²SCAN-D4": 8.12, "B2GP-PLYP-D3(BJ)": 8.27, "CCSD(T)": 8.3}, "agreement": "They agree on its sign, and span 0.19 eV (2% of ωB97M-V's).", "of_which_eV": {"zero-point": -0.04, "spin–orbit": -0.01}, "dissociation_energy_of_La(SiH3)Cl2⁺_into_these_in_ωB97M-V_eV": 0.6}, {"dissociative ionisation": "e⁻ + La(SiH3)Cl2 → LaCl2 + SiH3⁺ + 2 e⁻", "eV": {"ωB97M-V": 10.42, "PBE0-D3(BJ)": 10.54, "r²SCAN-D4": 10.53, "B2GP-PLYP-D3(BJ)": 10.33, "CCSD(T)": 10.46}, "agreement": "They agree on its sign, and span 0.21 eV (2% of ωB97M-V's).", "of_which_eV": {"zero-point": -0.02, "spin–orbit": -0.01}, "dissociation_energy_of_La(SiH3)Cl2⁺_into_these_in_ωB97M-V_eV": 2.71}, {"dissociative attachment": "e⁻ + La(SiH3)Cl2 → LaCl2⁻ + SiH3", "eV": {"ωB97M-V": 1.17, "PBE0-D3(BJ)": 1.2, "r²SCAN-D4": 1.0, "B2GP-PLYP-D3(BJ)": 1.05, "CCSD(T)": 0.91}, "agreement": "They agree on its sign, and span 0.29 eV (25% of ωB97M-V's).", "of_which_eV": {"zero-point": -0.05, "spin–orbit": -0.02}, "dissociation_energy_of_La(SiH3)Cl2⁻_into_these_in_ωB97M-V_eV": 2.68}, {"dissociative attachment": "e⁻ + La(SiH3)Cl2 → LaCl2 + SiH3⁻", "eV": {"ωB97M-V": 1.0, "PBE0-D3(BJ)": 1.0, "r²SCAN-D4": 0.92, "B2GP-PLYP-D3(BJ)": 1.07, "CCSD(T)": 0.99}, "agreement": "They agree on its sign, and span 0.15 eV (15% of ωB97M-V's).", "of_which_eV": {"zero-point": -0.1, "spin–orbit": -0.01}, "dissociation_energy_of_La(SiH3)Cl2⁻_into_these_in_ωB97M-V_eV": 2.51}, {"ion pair": "e⁻ + La(SiH3)Cl2 → LaCl2⁺ + SiH3⁻ + e⁻", "eV": {"ωB97M-V": 6.86, "PBE0-D3(BJ)": 6.94, "r²SCAN-D4": 6.85, "B2GP-PLYP-D3(BJ)": 7.02, "CCSD(T)": 6.93}, "agreement": "They agree on its sign, and span 0.17 eV (2% of ωB97M-V's).", "of_which_eV": {"zero-point": -0.09, "spin–orbit": -0.01}}]}, {"parts": [{"species": "La(SiH3)Cl", "name": "chloro(silyl)lanthanum", "spins": {"La(SiH3)Cl": "doublet", "La(SiH3)Cl⁺": "singlet", "La(SiH3)Cl⁻": "singlet"}, "in_ωB97M-V_eV": {"adiabatic ionisation energy": 5.71, "adiabatic electron affinity": 1.33}}, {"species": "Cl", "name": "chlorine atom", "spins": {"Cl": "doublet", "Cl⁺": "triplet", "Cl⁻": "singlet"}, "in_ωB97M-V_eV": {"adiabatic ionisation energy": 12.99, "adiabatic electron affinity": 3.59}}], "thresholds": [{"bond dissociation energy at 0 K": "La(SiH3)Cl2 → La(SiH3)Cl + Cl", "eV": {"ωB97M-V": 5.38, "PBE0-D3(BJ)": 5.24, "r²SCAN-D4": 5.26, "B2GP-PLYP-D3(BJ)": 5.22, "CCSD(T)": 5.28}, "agreement": "They agree on its sign, and span 0.16 eV (3% of ωB97M-V's).", "of_which_eV": {"zero-point": -0.03, "spin–orbit": -0.05}}, {"dissociative ionisation": "e⁻ + La(SiH3)Cl2 → La(SiH3)Cl⁺ + Cl + 2 e⁻", "eV": {"ωB97M-V": 11.1, "PBE0-D3(BJ)": 11.01, "r²SCAN-D4": 11.04, "B2GP-PLYP-D3(BJ)": 10.99, "CCSD(T)": 11.07}, "agreement": "They agree on its sign, and span 0.11 eV (1% of ωB97M-V's).", "of_which_eV": {"zero-point": 0.0, "spin–orbit": -0.04}, "dissociation_energy_of_La(SiH3)Cl2⁺_into_these_in_ωB97M-V_eV": 3.39}, {"dissociative ionisation": "e⁻ + La(SiH3)Cl2 → La(SiH3)Cl + Cl⁺ + 2 e⁻", "eV": {"ωB97M-V": 18.37, "PBE0-D3(BJ)": 18.21, "r²SCAN-D4": 18.29, "B2GP-PLYP-D3(BJ)": 18.11, "CCSD(T)": 18.19}, "agreement": "They agree on its sign, and span 0.26 eV (1% of ωB97M-V's).", "of_which_eV": {"zero-point": -0.03, "spin–orbit": -0.03}, "dissociation_energy_of_La(SiH3)Cl2⁺_into_these_in_ωB97M-V_eV": 10.66}, {"dissociative attachment": "e⁻ + La(SiH3)Cl2 → La(SiH3)Cl⁻ + Cl", "eV": {"ωB97M-V": 4.06, "PBE0-D3(BJ)": 3.93, "r²SCAN-D4": 3.95, "B2GP-PLYP-D3(BJ)": 3.93, "CCSD(T)": 3.83}, "agreement": "They agree on its sign, and span 0.23 eV (6% of ωB97M-V's).", "of_which_eV": {"zero-point": -0.06, "spin–orbit": -0.08}, "dissociation_energy_of_La(SiH3)Cl2⁻_into_these_in_ωB97M-V_eV": 5.56}, {"dissociative attachment": "e⁻ + La(SiH3)Cl2 → La(SiH3)Cl + Cl⁻", "eV": {"ωB97M-V": 1.8, "PBE0-D3(BJ)": 1.72, "r²SCAN-D4": 1.69, "B2GP-PLYP-D3(BJ)": 1.71, "CCSD(T)": 1.76}, "agreement": "They agree on its sign, and span 0.11 eV (6% of ωB97M-V's).", "of_which_eV": {"zero-point": -0.03, "spin–orbit": -0.01}, "dissociation_energy_of_La(SiH3)Cl2⁻_into_these_in_ωB97M-V_eV": 3.31}, {"ion pair": "e⁻ + La(SiH3)Cl2 → La(SiH3)Cl⁺ + Cl⁻ + e⁻", "eV": {"ωB97M-V": 7.51, "PBE0-D3(BJ)": 7.49, "r²SCAN-D4": 7.47, "B2GP-PLYP-D3(BJ)": 7.48, "CCSD(T)": 7.54}, "agreement": "They agree on its sign, and span 0.07 eV (1% of ωB97M-V's).", "of_which_eV": {"zero-point": 0.0, "spin–orbit": 0.0}}]}], "notes": ["In ωB97M-V the lowest dissociative ionisation here is e⁻ + La(SiH3)Cl2 → LaCl2⁺ + SiH3 + 2 e⁻, at 8.31 eV. It's the lowest in the other methods too.", "In ωB97M-V the lowest dissociative attachment here is e⁻ + La(SiH3)Cl2 → LaCl2 + SiH3⁻, at 1.00 eV. Another is lower in B2GP-PLYP-D3(BJ) and CCSD(T)."]}, "structures": [{"species": "La(SiH3)Cl2", "spin": "singlet", "in_ωB97X-D3(BJ)": {"parts": [{"part": "La", "count": 1, "Hirshfeld_charge_e": 0.91}, {"part": "SiH3", "count": 1, "distances_Å": {"La–Si": 2.995}, "Hirshfeld_charge_e": -0.28}, {"part": "Cl", "count": 2, "distances_Å": {"La–Cl": 2.58}, "Hirshfeld_charge_e": -0.32}], "angles_degrees": {"Cl–La–Cl": [118], "Cl–La–Si": [111]}, "zero_point_energy_eV": 0.678, "harmonic_wavenumbers_cm⁻¹": "31 63 66 80 214 254 267 337 349 870 953 956 2154 2162 2178", "atoms_Å": "La 0.000 0.000 0.000; Si -2.098 0.793 1.984; H -1.577 1.071 3.358; H -2.866 2.023 1.606; H -3.154 -0.254 2.183; Cl 1.376 2.040 -0.776; Cl 1.296 -2.091 0.782"}}, {"species": "La(SiH3)Cl2⁺", "spin": "doublet", "⟨S²⟩_in_ωB97M-V": 0.75, "starts_relaxed": {"by the learned potential": 22, "by DFT": 7}, "in_ωB97X-D3(BJ)": {"parts": [{"part": "La", "count": 1, "Hirshfeld_charge_e": 1.15, "Hirshfeld_spin": 0.24}, {"part": "SiH3", "count": 1, "distances_Å": {"La–Si": 3.7}, "Hirshfeld_charge_e": 0.28, "Hirshfeld_spin": 0.75}, {"part": "Cl", "count": 2, "distances_Å": {"La–Cl": 2.503}, "Hirshfeld_charge_e": -0.21, "Hirshfeld_spin": 0.01}], "angles_degrees": {"Cl–La–Cl": [110], "Cl–La–Si": [84, 89]}, "zero_point_energy_eV": 0.679, "harmonic_wavenumbers_cm⁻¹": "28i 16i 44 77 192 202 219 385 386 742 928 931 2255 2292 2299", "atoms_Å": "La 0.000 0.000 0.000; Si -2.463 0.958 2.590; H -1.438 1.299 3.596; H -3.240 2.087 2.041; H -3.220 -0.287 2.825; Cl 1.073 2.248 0.241; Cl 0.845 -1.558 1.769"}}, {"species": "La(SiH3)Cl2⁻", "spin": "doublet", "⟨S²⟩_in_ωB97M-V": 0.75, "starts_relaxed": {"by the learned potential": 22, "by DFT": 7}, "in_ωB97X-D3(BJ)": {"parts": [{"part": "La", "count": 1, "Hirshfeld_charge_e": 0.27, "Hirshfeld_spin": 0.93}, {"part": "SiH3", "count": 1, "distances_Å": {"La–Si": 3.089}, "Hirshfeld_charge_e": -0.45, "Hirshfeld_spin": 0.04}, {"part": "Cl", "count": 2, "distances_Å": {"La–Cl": 2.665}, "Hirshfeld_charge_e": -0.41, "Hirshfeld_spin": 0.02}], "angles_degrees": {"Cl–La–Cl": [118], "Cl–La–Si": [113, 114]}, "zero_point_energy_eV": 0.652, "harmonic_wavenumbers_cm⁻¹": "50i 50 56 65 208 243 255 282 296 883 964 966 2074 2084 2088", "atoms_Å": "La 0.000 0.000 0.000; Si -2.265 0.798 1.944; H -1.923 0.891 3.413; H -2.941 2.130 1.717; H -3.460 -0.129 1.982; Cl 1.350 2.062 -1.014; Cl 1.385 -2.126 0.818"}}], "notes_on_the_results": {"doubts": ["In the reference determinant of CCSD(T), La(SiH3)Cl⁻ is a mixture of spins (⟨S²⟩ is 0.59, against 0.00 for a pure singlet), which makes CCSD(T) less sure."]}, "run_times": ["ωB97X-D3(BJ) relaxations of a neutral species, with its vibrations, and its single points in four functionals and with spin–orbit coupling, and its ions at that structure, its Hartree–Fock orbitals and its dipole in small fields, in PySCF (7 atoms): 362 s on 8 vCPUs (AMD EPYC).", "CCSD(T) in a quadruple-zeta basis, in PySCF, 12 runs (3 to 7 atoms): 60 to 1,832 s each on 8 vCPUs (AMD EPYC).", "search over the ions' shapes, conformers and spins, with the learned potential OrbMol-v2, 4 runs (3 to 7 atoms): 14 to 29 s each on 4 vCPUs (AMD EPYC).", "ωB97X-D3(BJ) relaxations of a cation, with its vibrations, and its single points in four functionals and with spin–orbit coupling, in PySCF (7 atoms): 702 s on 8 vCPUs (AMD EPYC).", "ωB97X-D3(BJ) relaxations of an anion, with its vibrations, and its single points in four functionals and with spin–orbit coupling, in PySCF (7 atoms): 670 s on 8 vCPUs (Intel Xeon).", "ωB97X-D3(BJ) relaxations of a neutral species, with its vibrations, and its single points in four functionals and with spin–orbit coupling, and its ions at that structure, its Hartree–Fock orbitals and its dipole in small fields, in PySCF, 4 runs (1 to 6 atoms): 20 to 1,051 s each on 4 vCPUs (AMD EPYC, Intel Xeon).", "ωB97X-D3(BJ) relaxations of a cation, with its vibrations, and its single points in four functionals and with spin–orbit coupling, in PySCF, 4 runs (1 to 6 atoms): 14 to 508 s each on 4 vCPUs (AMD EPYC, Intel Xeon).", "ωB97X-D3(BJ) relaxations of an anion, with its vibrations, and its single points in four functionals and with spin–orbit coupling, in PySCF, 4 runs (1 to 6 atoms): 13 to 1,343 s each on 4 vCPUs (AMD EPYC).", "CCSD(T) in a quadruple-zeta basis, in PySCF, 6 runs (1 to 4 atoms): 6 to 25 s each on 4 vCPUs (AMD EPYC).", "search over shapes, conformers and spins, with the learned potential OrbMol-v2 (6 atoms): 21 s on 4 vCPUs (AMD EPYC)."]}